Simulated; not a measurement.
{"formula": "Zr2V2SnSi", "space_group": "P4mm", "property": "electric field gradients and quadrupole couplings", "method": {"name": "r²SCAN", "program": "dft", "known_error": "In our tests on 74 crystals, none a known magnet or with a U, 83 quadrupole couplings lay typically 10% from the measured ones, but small ones can be far off, and in four salts with nearly degenerate d orbitals Fe's Mössbauer splittings were mostly 1.6 to 3 times too large."}, "notes": ["The gradients are for atoms at rest. Vzz is the tensor's principal value of largest size. A coupling is the size of eQVzz/h, for the isotope's tabulated quadrupole moment Q (Stone, IAEA, INDC(NDS)-0833, 2021). A site's number counts its element's sites in the structure's order.", "Spin–orbit coupling is left out, which can move the gradients at and beside Sn. In our tests it moved some heavy elements' by next to nothing, and Bi's in Bi₂Se₃ by over half.", "At Zr1, Zr2, Sn and Si, a coarser mesh of k-points may change the gradient by up to a quarter, or by 0.04 × 10²¹ V/m² where it is small.", "The gradients are those of the magnetic state, whose order, uneven filling of the orbitals or slight distortion can give a site a gradient or an asymmetry that the structure's symmetry forbids. Where it makes a site's atoms differ, the largest is given. An NQR line leaves out the hyperfine field of that order, which would split it."], "caution": "Some of these results are doubtful; see the notes after them.", "structure": {"cell": {"a": 3.793, "c": 7.563}, "sites": [["Zr", "1a", 0, 0, 0], ["Zr", "1b", 0.5, 0.5, 0.2665], ["V", "2c", 0.5, 0, 0.6657], ["Sn", "1a", 0, 0, 0.4015], ["Si", "1b", 0.5, 0.5, 0.898]], "relaxed_in": "r²SCAN", "starting_structure": "a calculated one from the Open Quantum Materials Database"}, "values": {"sites": {"Zr1": {"Vzz_1e21_V_per_m2": -2.71, "asymmetry": 0.0, "isotope": "91Zr", "quadrupole_coupling_size_MHz": 11.5, "highest_NQR_line_MHz": 3.46}, "Zr2": {"Vzz_1e21_V_per_m2": -1.26, "asymmetry": 0.0, "isotope": "91Zr", "quadrupole_coupling_size_MHz": 5.36, "highest_NQR_line_MHz": 1.61}, "V": {"Vzz_1e21_V_per_m2": 0.32, "asymmetry": 0.27, "Vzz_axis": "at right angles to c", "isotope": "51V", "quadrupole_coupling_size_MHz": 0.403, "highest_NQR_line_MHz": 0.086}, "Sn": {"Vzz_1e21_V_per_m2": -0.42, "asymmetry": 0.0}, "Si": {"Vzz_1e21_V_per_m2": -1.09, "asymmetry": 0.0}}}, "ground_state": {"method": "r²SCAN", "program": "dft", "energy_above_hull_meV_per_atom": 70, "magnetic_order": "antiferromagnetic"}, "notes_on_the_results": {"notes": ["At V, a coarser mesh of k-points changes the gradient by 10%.", "By Löwdin's projections, V's d orbitals hold 3.97 electrons, and dxy + dx²−y² − (dxz + dyz)/2 − dz² is 0.00, with z along the axis of Vzz. These counts move charge from anions to cations, so they compare only between sites with like neighbours, and to about 0.03 electron. A positive imbalance makes Vzz more positive, but uneven p orbitals, which aren't counted, often outweigh it.", "The remaining notes are on the crystal's structure and ground state.", "Only some starts reach its moments, and DFT often gives such a metal moments that the real one lacks, so this one's may not be real."]}, "run_times": {"this_property": ["r²SCAN single point with electric field gradients, 2 runs (12 atoms, spin-polarised): 27 s (392 k-points) and 39 s (864 k-points) on 16 vCPUs (AMD EPYC).", "r²SCAN single point (12 atoms, 392 k-points, spin-polarised): 28 s on 16 vCPUs (AMD EPYC).", "Together these used 25 vCPU-minutes."]}}